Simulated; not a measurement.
{"formula": "Ga5O7(OH)", "space_group": "P6_3mc", "property": "large polarons", "method": {"name": "r²SCAN, by Fröhlich's model and Feynman's solution of it, from the band masses, the Born charges and the vibrations at Γ", "program": "dft", "known_error": "In our tests on six simple semiconductors and halides, the electrons' coupling lay within 20% of the value that follows from measurements in five (listed by Devreese, arXiv:cond-mat/0004497) and was half of it in CuCl (whose measured phonon we took from memory), and holes, edges of d or f bands and compounds of Pb, Bi or Po weren't tested."}, "notes": ["Masses are in electron masses, at the polar phonons' energy from each band edge, and α is the Fröhlich coupling. The model leaves out short-range forces, which can trap a carrier whatever its α.", "The remaining notes are on the crystal's structure and ground state.", "The gap in r²SCAN is typically 20 to 30% too narrow, by our tests."], "caution": "Some of these results are doubtful; see the notes after them.", "values": {"electron_frohlich_coupling": 1.25, "electron_polaron_binding_meV": 98, "electron_polaron_mass_m_e": 0.35, "hole_frohlich_coupling": 4.41, "hole_polaron_binding_meV": 367, "hole_polaron_mass_m_e": 18, "mean_longitudinal_polar_phonon_meV": 78}, "structure": {"cell": {"a": 5.824, "c": 9.063}, "sites": [["Ga", "2b", "1/3", "2/3", 0], ["Ga", "2b", "1/3", "2/3", 0.3829], ["Ga", "6c", 0.1661, 0.8339, 0.6795], ["O", "2a", 0, 0, 0.0579], ["O", "2b", "1/3", "2/3", 0.7912], ["O", "6c", 0.165, 0.835, 0.2826], ["O", "6c", 0.4849, 0.5151, 0.5433], ["H", "2a", 0, 0, 0.4502]], "relaxed_in": "r²SCAN", "starting_structure": "a calculated one from the Materials Cloud three-dimensional crystals database, as copied in the data set Massive Atomic Diversity"}, "ground_state": {"method": "r²SCAN", "program": "dft", "energy_above_hull_meV_per_atom": 10, "magnetic_order": "none"}, "notes_on_the_results": {"notes": ["ε∞ is 3.78 and ε₀ is 11.5, and 1/ε∞ − 1/ε₀, as a mean over directions, is 0.177. The longitudinal polar modes that screen most lie between 49 and 100 meV.", "Electrons, at Γ: the conductivity mass is 0.28, and α uses ⟨√m⟩² = 0.28. Summed over the polar modes, α is 1.25, and with a mean phonon of 78 meV the length √(ħ/2mω) is 13.3 Å. The polaron is bound by 98.5 meV, and its mass is 0.35.", "Holes, at Γ: the conductivity mass is 4.0, and α uses ⟨√m⟩² = 3.5, over 2 bands. Summed over the polar modes, α is 4.41, and with a mean phonon of 78 meV the length √(ħ/2mω) is 3.7 Å. The polaron is bound by 367 meV, and its mass is 18. With the band's anisotropy, the coupling is taken to add to the polaron's mass as α = 5.24 would in a round band. The bands' mixing, which is left out, would make the polaron heavier. By direction and band, the masses run from about 1.6 to 8.3 or more, so one mass stands for them only roughly. So heavy a carrier, with so short a length, may really be a small polaron, which this model doesn't describe."]}, "run_times": {"this_property": ["r²SCAN DFPT Γ-point phonons, permittivity and Born charges with their ground state (28 atoms, 48 k-points, further k-points of its own for the field's response): 63 s on 16 vCPUs (AMD EPYC).", "r²SCAN single point with band energies (28 atoms, 48 k-points, bands at 42 k-points): 14 s on 16 vCPUs (AMD EPYC).", "Together these used 21 vCPU-minutes."]}}